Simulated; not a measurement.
{"formula": "Gd7O12", "space_group": "R-3", "property": "electric field gradients and quadrupole couplings", "method": {"name": "r²SCAN", "program": "dft", "known_error": "In our tests on 74 crystals, none a known magnet or with a U, 83 quadrupole couplings lay typically 10% from the measured ones, but small ones can be far off, and in four salts with nearly degenerate d orbitals Fe's Mössbauer splittings were mostly 1.6 to 3 times too large."}, "notes": ["The gradients are for atoms at rest. Vzz is the tensor's principal value of largest size. A coupling is the size of eQVzz/h, for the isotope's tabulated quadrupole moment Q (Stone, IAEA, INDC(NDS)-0833, 2021). A site's number counts its element's sites in the structure's order.", "Spin–orbit coupling is left out, which can move the gradients at and beside Gd. In our tests it moved some heavy elements' by next to nothing, and Bi's in Bi₂Se₃ by over half.", "The gradient at Gd1 and Gd2 is less sure than the known error says: in our tests on three metals, Gd's was 0.4 to 1.6 times the measured one.", "The gradients are those of the magnetic state, whose order, uneven filling of the orbitals or slight distortion can give a site a gradient or an asymmetry that the structure's symmetry forbids. Where it makes a site's atoms differ, the largest is given. An NQR line leaves out the hyperfine field of that order, which would split it.", "The remaining notes are on the crystal's structure and ground state.", "Without a U, r²SCAN can turn an insulating oxide or halide with moments into a metal.", "r²SCAN can choose the wrong magnetic order in a metal."], "caution": "Some of these results are doubtful; see the notes after them.", "values": {"sites": {"Gd1": {"Vzz_1e21_V_per_m2": 29.0, "asymmetry": 0.0, "isotope": "155Gd", "quadrupole_coupling_size_MHz": 889, "highest_NQR_line_MHz": 445}, "Gd2": {"Vzz_1e21_V_per_m2": 7.79, "asymmetry": 0.87, "isotope": "155Gd", "quadrupole_coupling_size_MHz": 239, "highest_NQR_line_MHz": 134}, "O1": {"Vzz_1e21_V_per_m2": 2.39, "asymmetry": 0.1, "Vzz_axis": "at 63° to its shortest bond (to Gd)", "isotope": "17O", "quadrupole_coupling_size_MHz": 1.48, "highest_NQR_line_MHz": 0.443}, "O2": {"Vzz_1e21_V_per_m2": 3.89, "asymmetry": 0.25, "Vzz_axis": "at 32° to its shortest bond (to Gd)", "isotope": "17O", "quadrupole_coupling_size_MHz": 2.41, "highest_NQR_line_MHz": 0.713}}}, "structure": {"cell": {"a": 10.128, "c": 9.418}, "sites": [["Gd", "3a", 0, 0, 0], ["Gd", "18f", 0.0475, 0.2581, 0.6507], ["O", "18f", 0.0373, 0.2206, 0.3987], ["O", "18f", 0.0457, 0.2161, 0.8921]], "relaxed_in": "r²SCAN", "starting_structure": "a guess, made by putting other elements into another crystal's structure, and relaxing or resizing it with learned potentials"}, "ground_state": {"method": "r²SCAN", "program": "dft", "energy_above_hull_meV_per_atom": 99, "magnetic_order": "ferromagnetic"}, "notes_on_the_results": {"notes": ["By Löwdin's projections, O1's p orbital along the axis of Vzz holds 1.58 electrons, and the two across it 1.66 each on average; O2's p orbital along the axis of Vzz holds 1.54 electrons, and the two across it 1.67 each on average. These counts move charge from anions to cations, so they compare only between sites with like neighbours, and to about 0.03 electron. In our tests an imbalance of under 0.2 electron followed the gradient poorly.", "At Gd1 and Gd2, a coarser mesh of k-points may change the gradient by up to a quarter, or by 0.04 × 10²¹ V/m² where it is small.", "Where the asymmetry is near 1, Vzz's sign and axis say little."]}, "run_times": {"this_property": ["r²SCAN single point with electric field gradients, 2 runs (19 atoms, spin-polarised): 46 s (325 k-points) and 86 s (800 k-points) on 16 vCPUs (AMD EPYC).", "r²SCAN single point (19 atoms, 325 k-points, spin-polarised): 51 s on 16 vCPUs (AMD EPYC).", "Together these used 49 vCPU-minutes."]}}